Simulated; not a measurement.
{"formula": "CuMnO2", "space_group": "C2/m", "property": "the thermal expansion, the Grüneisen parameter, and the volume and bulk modulus when warm", "method": {"name": "quasi-harmonic phonons, starting from the crystal as relaxed in r²SCAN+U (U = 1.7 eV on Mn)", "program": "The DFT code; the learned potential PET-OMat", "settings": {"functional": "r2SCAN+U", "axes": false}, "run_in": "r²SCAN+U", "by_quantity": ["bulk modulus: r²SCAN+U, Reuss's bound at 300 K", "Grüneisen parameter: r²SCAN+U, quasi-harmonic to first order, at 300 K", "heat capacity: r²SCAN+U, quasi-harmonic to first order, at constant pressure, with the electrons' part, if any, at 300 K", "linear thermal expansion: r²SCAN+U, quasi-harmonic to first order, at 300 K; a mean over directions", "mean linear thermal expansion: r²SCAN+U, quasi-harmonic to first order; a mean over directions"], "in_general": "Phonons at a few wavevectors are calculated with the crystal pulled and pushed, after relaxing it in the chosen functional. Grüneisen's relation gives the expansion, at the volume of 0 K. Further anharmonicity and magnetic disorder are left out. For 50 simple crystals at 300 K, PBEsol and r²SCAN were typically 5–10% off measurement, and one time in ten a quarter off (Adachi, 2009; Corruccini and Gniewek, 1961; others). The DFT code gives the forces and stresses. Our own scripts take the compliance and the phonons by finite differences, and sum over the modes. Learned potentials, on structures that they relaxed, usually guide the choice of wavevectors and swelling.", "caveats": ["Learned potentials only chose its wavevectors and screened its stability.", "This first-order formula was chosen here over the full quasi-harmonic one because it matched measured expansions better, and this crystal may have been among those compared."]}, "structure": {"cell": {"a": 5.617, "b": 2.895, "c": 5.87, "beta": 103.99}, "sites": [["Cu", "2a", 0, 0, 0], ["Mn", "2d", 0, 0.5, 0.5], ["O", "4i", 0.0937, 0, 0.3197]], "relaxed_in": "r²SCAN+U (U = 1.7 eV on Mn)", "starting_structure": "a calculated one from the Materials Project"}, "values": {"mean_linear_thermal_expansion_at_300_K_by_r²SCAN+U_in_10⁻⁶/K": 7.6, "mean_linear_thermal_expansion_from_300_to_1000_K_by_r²SCAN+U_in_10⁻⁶/K": 8.9, "mean_Grüneisen_parameter_at_300_K_by_r²SCAN+U": 0.88, "thermal_pressure_coefficient_at_300_K_by_r²SCAN+U_in_MPa/K": 2.44, "Reuss_bulk_modulus_at_300_K_by_r²SCAN+U_in_GPa": "105.1 (and 111.6 at 0 K without vibrations)", "heat_capacity_at_constant_pressure_at_300_K_by_r²SCAN+U_in_J/(K·mol_of_atoms)": 19.6, "volume_at_300_K_with_vibrations_by_r²SCAN+U_in_Å³_per_atom": "11.7 (and 11.58 without them)", "mean_linear_thermal_expansion_at_300_K_in_the_full_quasi-harmonic_approximation_by_r²SCAN+U_in_10⁻⁶/K": 7.9, "share_of_the_positive_part_of_the_expansion_at_300_K_that_modes_with_a_negative_Grüneisen_parameter_cancel_by_r²SCAN+U_in_%": 0}, "notes_on_the_results": {"notes": ["Thermal expansion, quasi-harmonic to first order, in the DFT code with r²SCAN+U. The phonons are frozen waves at 14 special wavevectors, in supercells of up to 24 atoms, with the crystal pulled and pushed by up to 0.8%. As a check, a set that samples the zone more coarsely (4 special wavevectors, in supercells of up to 16 atoms) gives a mean coefficient of 7.5 × 10⁻⁶/K and a mean Grüneisen parameter of 0.87. Both sets were chosen by the learned potential PET-OMat, which gives 9.4 × 10⁻⁶/K for the mean coefficient, on a structure that the potential relaxed and DFT didn't.", "At 300 K the mean linear coefficient is 7.6 × 10⁻⁶/K. The mean coefficient is 3.2 at 100 K, 6.1 at 200 K, 8.3 at 400 K, 8.7 at 500 K, 9.1 at 700 K, 9.3 at 1000 K and 9.4 at 1300 K, and averages 8.9 from 300 to 1000 K. The modes and the stiffness are kept as at 0 K, so a real crystal's coefficient usually rises further when hot.", "At 300 K the coefficient is the mean Grüneisen parameter, 0.88, times the heat capacity, 2.78 J/(K cm³), over three times the bulk modulus, 107.5 GPa by Reuss's bound, all at the volume that zero-point motion gives at 0 K. The first two multiply to the thermal pressure coefficient, by which the pressure rises at fixed volume: 2.44 MPa/K. The full quasi-harmonic approximation, which lets the crystal soften as it swells and here, as a simplification, takes each frequency as a straight line in the strain, gives 7.9 × 10⁻⁶/K, and in insulators tends to overshoot.", "The lowest third of the modes, at 121 cm⁻¹ on average and with 60% of their kinetic energy on Cu, have a Grüneisen parameter of 0.77, and add 2.8 × 10⁻⁶/K to the mean coefficient. For the middle third (313 cm⁻¹, 57% on O) those are 1.11 and 3.4, and for the highest (578 cm⁻¹, 82% on O) 0.73 and 1.5. In the coarser set of wavevectors the parameters differ from these by up to 0.05, and the frequencies by up to 1%. Modes with a negative Grüneisen parameter cancel under 1% of what the rest adds. In the coarser set that share is 0%.", "Zero-point motion changes the static crystal's volume by +0.68%, and warming to 300 K by a further +0.39%, which makes 11.70 Å³ per atom. That takes the bulk modulus from the static crystal's 111.6 GPa to 105.1. The heat capacity at 300 K is 19.5 J/(K·mol of atoms) at constant volume, and 19.6 at constant pressure.", "The calculated modes' frequencies follow, in cm⁻¹ at the volume of 0 K, with each one's Grüneisen parameter under an even pressure in brackets. At q = (1/2, 1/6, 0), which stands for 7.4% of the zone: 70 (0.18), 91 (0.83), 103 (0.52), 169 (1.73), 229 (1.30), 276 (0.98), 335 (1.71), 408 (0.25), 440 (0.83), 566 (0.64), 644 (0.68), 672 (0.86). At q = (1/2, 1/6, −1/3), which stands for 7.4% of the zone: 71 (0.77), 92 (0.15), 132 (0.04), 163 (2.27), 217 (1.28), 251 (1.70), 369 (1.02), 413 (0.99), 437 (0.33), 546 (0.74), 647 (0.79), 673 (0.74). At q = (1/2, 1/6, 1/3), which stands for 7.4% of the zone: 77 (−0.01), 103 (0.10), 150 (2.16), 172 (0.92), 210 (1.04), 254 (1.27), 355 (1.83), 410 (0.83), 430 (0.13), 544 (0.74), 639 (0.69), 687 (0.82). At q = (5/6, 1/6, 0), which stands for 7.4% of the zone: 57 (0.08), 98 (0.23), 126 (0.80), 205 (3.06), 229 (0.44), 279 (1.13), 354 (1.94), 404 (0.09), 457 (0.73), 548 (0.75), 636 (0.64), 674 (0.87). At q = (5/6, 1/6, −2/3), which stands for 7.4% of the zone: 62 (0.29), 98 (−0.02), 166 (0.93), 192 (2.74), 212 (0.55), 255 (1.87), 385 (1.57), 422 (0.09), 440 (0.72), 535 (0.84), 637 (0.72), 675 (0.79). At q = (5/6, 1/6, −1/3), which stands for 7.4% of the zone: 64 (0.94), 95 (−0.02), 145 (0.63), 200 (2.77), 226 (1.56), 243 (1.24), 390 (1.27), 422 (0.17), 445 (0.78), 534 (0.84), 643 (0.80), 667 (0.74). At q = (1/6, 1/6, 0), which stands for 7.4% of the zone: 58 (0.74), 59 (0.10), 95 (0.38), 137 (0.72), 199 (0.27), 269 (1.81), 320 (1.26), 388 (0.43), 435 (0.58), 603 (0.65), 658 (0.74), 667 (0.83). At q = (1/6, 1/6, 1/3), which stands for 7.4% of the zone: 80 (0.78), 97 (0.12), 112 (−0.25), 158 (0.60), 193 (1.29), 252 (1.24), 320 (1.69), 375 (0.65), 439 (0.29), 557 (0.74), 651 (0.71), 695 (0.85). At q = (1/6, 1/6, −1/3), which stands for 7.4% of the zone: 71 (0.07), 90 (0.28), 120 (1.01), 146 (0.28), 185 (0.51), 247 (2.01), 336 (0.93), 376 (1.03), 442 (0.28), 558 (0.72), 655 (0.76), 688 (0.82). At q = (1/6, 1/2, 0), which stands for 7.4% of the zone: 82 (0.38), 93 (0.75), 165 (1.18), 207 (2.11), 241 (0.19), 320 (1.27), 338 (1.13), 405 (0.78), 493 (0.84), 534 (0.76), 630 (0.78), 649 (0.70). At q = (1/6, 1/2, 1/3), which stands for 7.4% of the zone: 81 (0.68), 90 (0.53), 176 (2.44), 203 (0.94), 245 (0.36), 302 (1.51), 341 (0.86), 429 (0.91), 505 (0.78), 522 (0.74), 592 (0.76), 676 (0.75). At q = (1/6, 1/2, −1/3), which stands for 7.4% of the zone: 75 (0.63), 94 (0.54), 171 (1.62), 205 (1.69), 245 (0.33), 308 (1.51), 337 (0.90), 428 (0.84), 500 (0.77), 529 (0.78), 590 (0.75), 676 (0.75). At q = (1/2, 1/2, 0), which stands for 3.7% of the zone: 78 (0.45), 95 (0.78), 162 (2.30), 202 (1.08), 235 (−0.03), 316 (1.54), 326 (0.89), 413 (0.63), 492 (0.78), 535 (0.86), 633 (0.82), 649 (0.70). At q = (1/2, 1/2, −1/3), which stands for 7.4% of the zone: 71 (0.68), 97 (0.60), 162 (2.00), 200 (1.15), 242 (0.02), 293 (1.33), 336 (1.04), 436 (0.75), 503 (0.79), 525 (0.84), 592 (0.78), 676 (0.75). Here q is in the reciprocal axes of the conventional cell.", "In DFT the crystal is stable at the wavevectors that were calculated, near the volume that zero-point motion gives it, and hasn't been tested elsewhere. It is stable throughout the zone in the learned potential PET-OMat, on a structure that the potential relaxed and DFT didn't. Left out are defects, melting and other changes of phase, and any anharmonicity beyond the modes' shift with strain. The spins keep their order at 0 K, so what its loss does to the volume, which makes Invar and other magnets shrink, is left out too."]}, "run_times": {"this_calculation": ["The learned potential PET-OMat, relaxation, and quasi-harmonic phonons in supercells (4-atom unit cell): 30 s on 4 vCPUs (Intel Xeon).", "r²SCAN+U single point, 240 runs (spin-polarised): from 12 s (8 atoms, 637 k-points) to 6.5 min (24 atoms, 210 k-points) on 16 vCPUs, summing to 5.5 h.", "Together these used 89 vCPU-hours."]}}